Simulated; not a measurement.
{"formula": "RbNbO3", "space_group": "P4mm", "property": "point defect", "of": {"defect": "Rb vacancy"}, "method": {"name": "r²SCAN supercell at one k-point, searched from several starting structures in PBEsol, corrected for its size, and set against HSE06's band edges", "program": "VASP 6.6.1, with our DFT code for the band edges and the permittivity, and pydefect 0.10.1 for the correction"}, "notes": ["Charges from +1 to −1 were calculated, in a supercell of 50 atoms whose images lie 10.2 Å apart. There, at one mean-value k-point, away from Γ, VASP relaxed seven defect structures with PBEsol, and then, with r²SCAN, the best at each charge that the defect held. A relaxation stops, often at its first step in the second functional, once it is predicted to gain under 4 meV more in the first or 8 meV in the second, and that gain is counted. One that runs out of steps may have up to 50 meV left. The size correction (after Kumagai and Oba) uses a static permittivity of 6 to 42 by axis.", "In such a compound of Nb, HSE06's gap may be too wide as well as too narrow, and the levels' depths err with it. The edges' error also passes into the formation energies of charged states, and of those with a shallow or localised carrier.", "The remaining notes are on the crystal's structure and ground state.", "The measured crystal that matches it was made under high pressure, and may be only metastable at normal pressure.", "A real form can lie above another if it is made at high pressure or temperature. DFT can also misrank two forms, as r²SCAN puts rutile above anatase, and hcp Co above bcc.", "The gap in r²SCAN is typically 20 to 30% too narrow, by our tests."], "caution": "Some of these results are doubtful; see the notes after them.", "structure": {"cell": {"a": 3.837, "c": 5.506}, "sites": [["Rb", "1a", 0, 0, 0], ["Nb", "1b", 0.5, 0.5, 0.5083], ["O", "1b", 0.5, 0.5, 0.1854], ["O", "2c", 0.5, 0, 0.5974]], "relaxed_in": "r²SCAN", "starting_structure": "a measured one from the Crystallography Open Database"}, "values": {"host_band_gap_eV": 3.06, "stable_charges": [-1], "further_charges_may_be_stable": true, "transition_levels": [], "formation_energy_with_fermi_level_at_valence_band_top_eV": {"-1": 2.36}, "formation_energy_with_fermi_level_in_mid_gap_eV": 0.83, "growth_for_these_energies": {"favours_the_defect": "most", "chemical_potentials_from_elements_at_0_K_eV": {"Rb": -2.65}, "in_equilibrium_with": ["O₂ gas at 1000 K and 1 bar", "solid RbNb₃O₈ (structure by analogy)"]}, "opposite_growth": {"chemical_potentials_from_elements_at_0_K_eV": {"Rb": -0.58}, "in_equilibrium_with": ["solid Rb₃NbO₄ from Alexandria", "solid Rb₃Nb₅O₁₀ from our own calculations"], "adds_to_formation_energy_eV": 2.08}}, "ground_state": {"method": "r²SCAN", "program": "our DFT code", "energy_above_hull_meV_per_atom": 19, "magnetic_order": "none"}, "notes_on_the_results": {"notes": ["Aligned by the mean electrostatic potential, HSE06's valence-band top lies 0.70 eV below r²SCAN's, and its conduction-band bottom 0.30 eV above r²SCAN's, whose gap is 2.07 eV with the supercell's settings. Unless it is said below, a deep level stays put while those edges move, so its depth changes by that edge's shift.", "It isn't known whether the defect can turn positive.", "At a charge of −1, its 8 nearest O (at first 2.90 to 2.93 Å away) move about 0.1 Å outwards. At a charge of 0 the defect has the localised hole. 52% of its orbital is on one O, with 31% in all on four more O nearby. The first O's 2 bonds to Nb, of 1.97 Å, lengthen by 0.11 Å, and its bond to Rb, of 2.96 Å, shortens by 0.03 Å.", "At a charge of +1 it or the atoms near it can rearrange, but the best such structure that was found misses being stable by 0.20 eV where it comes nearest: its 8 nearest O (at first 2.90 to 2.93 Å away) move by up to 0.1 Å outwards and 0.3 Å inwards, and two O have formed a bond of 1.53 Å.", "The following capture's numbers are only for information, and aren't settled, since the energy of one of its two charges isn't. At a charge of 0 the defect can capture an electron from the conduction-band bottom, which frees 2.57 eV. The atoms then move, by 2.3 amu^½ Å in mass-weighted distance, and give 1.01 eV to phonons, so the emission peaks at 1.56 eV. Of that relaxation, 0.38 eV is the correction for the cell's size, mostly for the ions' polarisation beyond it. The motion and its forces are only those within the cell. By the forces that set off that motion, the phonons' mean energy is 59 meV, and so the Huang–Rhys factor is 17. That makes the band 0.58 eV wide at half its height in the cold, and 0.64 eV at 300 K. The two states' parabolas cross 0.60 eV up, which is the classical barrier to capture without light. Any error in HSE06's gap passes into these energies.", "A hole traps itself beside it by 0.49 eV, and in the perfect crystal by 0.35 eV, so the defect hardly binds it, and the energy and levels at a charge of 0 aren't counted.", "These numbers aren't settled, and are only for information. With the Fermi level at the valence-band top, the formation energy came out at 2.07 eV at a charge of +1 and 1.87 eV at 0. A localised carrier's energy is from an orbital of the distorted cell without it, and moves with its band edge from r²SCAN to HSE06. Counted from the valence-band top, the runs put the level (0/−1) at 0.49 eV.", "O₂ is taken as no richer than at 1000 K and 1 bar, and all else is at 0 K. With the Fermi level less than 0.70 eV below the conduction-band bottom its energy is below zero, so it would form until it had pushed the Fermi level back.", "The remaining notes are on the crystal's structure and ground state.", "The crystal's relaxation moved far from the starting structure.", "Its volume ends 17% larger and its cell's c ends 28% longer than in the measured structure from which it began, which is beyond the usual error.", "The crystal lies 19 meV per atom above another structure of this formula, a measured one (COD 1530739) in space group P-1."], "on_the_method": {"known_error": "This sort of defect wasn't checked systematically, but donors' levels deeper than 0.1 eV were 0.4 eV from measured ones on average, and anion vacancies' 0.6 eV; formation energies were 0.5 eV off for Schottky and Frenkel pairs, nearly all in halides, and a like calculation of neutral oxygen vacancies was 0.8 eV off."}}, "run_times": {"this_property": ["Our DFT code, r²SCAN single point (5 atoms, 100 k-points): 6 s on 4 vCPUs (Intel Xeon).", "Our DFT code, HSE06 single point with band energies (5 atoms, 108 k-points, bands at 2 k-points): 11 s on 16 vCPUs (AMD EPYC).", "Our DFT code, r²SCAN single point with band energies (5 atoms, 216 k-points, bands at 4 k-points): 11 s on 4 vCPUs (Intel Xeon).", "Our DFT code, r²SCAN DFPT Γ-point phonons, permittivity and Born charges with their ground state (5 atoms, 100 k-points, further k-points of its own for the field's response): 63 s on 4 vCPUs (Intel Xeon).", "pydefect, finite-size charge corrections, 12 runs: 2 to 5 s each on 4 vCPUs, summing to 36 s.", "Its runs, timed or not, include those on the perfect crystal, and any on an element, but not those behind its hull of competing phases."]}}